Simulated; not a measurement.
{"formula": "W2MoCr", "space_group": "P4/mmm", "property": "Bader charges", "method": {"name": "r²SCAN, with Bader's analysis of the density", "program": "our DFT code", "known_error": "In our tests on over 100 crystals, our DFT code's and VASP's mean charges of an element differed by 0.01 e in the median, and by about 0.3 e at most, in perchlorates, where our DFT code's match a calculation with all the electrons."}, "notes": ["A Bader charge is not an oxidation state: in a salt it's usually smaller, and in an alloy it also counts how the atoms share the space.", "Our own script averages the atoms' charges, and gives any maximum of the density on a bond between two like atoms of a non-metal or metalloid to those atoms.", "Electrons between the atoms, as in an electride, count as an atom's unless the density has a maximum there.", "The values leave out spin–orbit coupling.", "The remaining notes are on the crystal's structure and ground state.", "r²SCAN puts the magnetic metals Cr, Fe and Co too low in energy beside many of their compounds, so one that has been made can seem unstable, most of all where that element is among its competing phases."], "caution": "The crystal's structure or ground state is in some doubt; see the notes after the results.", "values": {"mean_charges_e": {"W": -0.15, "Mo": 0.02, "Cr": 0.27}, "mean_basin_volumes_Å3": {"W": 16.6, "Mo": 14.7, "Cr": 11.1}}, "structure": {"cell": {"a": 3.09, "c": 6.178}, "sites": [["W", "2g", 0, 0, 0.2589], ["Mo", "1c", 0.5, 0.5, 0], ["Cr", "1d", 0.5, 0.5, 0.5]], "relaxed_in": "r²SCAN", "starting_structure": "a calculated one from the Alexandria database"}, "ground_state": {"method": "r²SCAN", "program": "our DFT code", "energy_above_hull_meV_per_atom": 109, "magnetic_order": "ferromagnetic", "kind_of_order_is_decided_in_this_method": false}, "notes_on_the_results": {"notes": ["The remaining notes are on the crystal's structure and ground state.", "The magnetic order is undecided, since the lowest states are too close to rank with confidence. DFT often gives a metal weak moments that the real one lacks, so this one's may not be real."]}, "run_times": {"this_property": ["Our DFT code, r²SCAN single point with Bader charges (4 atoms, 3,584 k-points, spin-polarised): 99 s on 4 vCPUs (AMD EPYC)."]}}